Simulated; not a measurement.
{"formula": "In3AsS3", "space_group": "Cm", "property": "large polarons", "method": {"name": "r²SCAN+rVV10, by Fröhlich's model and Feynman's solution of it, from the band masses, the Born charges and the vibrations at Γ, with the response to a field in r²SCAN", "program": "dft", "known_error": "In our tests on six simple semiconductors and halides, the electrons' coupling lay within 20% of the value that follows from measurements in five (listed by Devreese, arXiv:cond-mat/0004497) and was half of it in CuCl (whose measured phonon we took from memory), and holes, edges of d or f bands and compounds of Pb, Bi or Po weren't tested."}, "notes": ["Spin–orbit coupling is left out. Where an edge is made of the levels of In or As, other than s levels, it can change that carrier's mass severalfold, and the other values change with the mass.", "Masses are in electron masses, at the polar phonons' energy from each band edge, and α is the Fröhlich coupling. The model leaves out short-range forces, which can trap a carrier whatever its α.", "Here k is in the reciprocal vectors of the cell that is given."], "caution": "Some of these results are doubtful; see the notes after them.", "values": {"electron_frohlich_coupling": null, "electron_polaron_binding_meV": null, "electron_polaron_mass_m_e": null, "hole_frohlich_coupling": null, "hole_polaron_binding_meV": null, "hole_polaron_mass_m_e": null, "mean_longitudinal_polar_phonon_meV": null}, "structure": {"cell": {"a": 13.635, "b": 4.058, "c": 7.06, "beta": 101.59}, "sites": [["In", "2a", 0, 0, 0], ["In", "2a", 0.2192, 0, 0.7627], ["In", "2a", 0.4801, 0, 0.4857], ["As", "2a", 0.4142, 0, 0.8036], ["S", "2a", 0.1797, 0, 0.0798], ["S", "2a", 0.6669, 0, 0.5459], ["S", "2a", 0.917, 0, 0.2902]], "relaxed_in": "r²SCAN+rVV10", "starting_structure": "a calculated one, made by putting other elements into a structure from the Materials Project or the Crystallography Open Database and relaxing it with the learned potential PET-OMat"}, "ground_state": {"method": "r²SCAN+rVV10", "program": "dft", "energy_above_hull_meV_per_atom": 73, "magnetic_order": "none"}, "notes_on_the_results": {"notes": ["A polar vibration is so soft that the coupling depends on small errors in the forces. The lowest polar one lies at 30 cm⁻¹, and its kinetic energy is 44% In, 43% S and 13% As. Adding (2.5 meV)² to the square of each vibration's energy changes the coupling by more than our limit of 8%.", "ε∞ is 6.64 and ε₀ is 13.2, and 1/ε∞ − 1/ε₀, as a mean over directions, is 0.0705. The longitudinal polar modes that screen most lie between 4 and 44 meV. One mean stands for them only roughly. Of all this, only ε∞ counts as a value.", "Electrons, at Γ: the conductivity mass is 0.14, and α uses ⟨√m⟩² = 0.14. Summed over the polar modes, α is 0.78, and with a mean phonon of 19 meV the length √(ħ/2mω) is 38.2 Å. The polaron is bound by 14.7 meV, and its mass is 0.16. None of these numbers for the electrons counts as a value, since they rest on that soft vibration.", "Holes, at the zone-boundary point k = (1, 0, 0): the conductivity mass is 0.77, and α uses ⟨√m⟩² = 1.3. Summed over the polar modes, α is 2.07, and with a mean phonon of 21 meV the length √(ħ/2mω) is 11.9 Å. The polaron is bound by 43.8 meV, and its mass is 2.2. With the band's anisotropy, the coupling is taken to add to the polaron's mass as α = 4.32 would in a round band. By direction and band, the masses run from about 0.26 to 15 or more, so one mass stands for them only roughly. None of these numbers for the holes counts as a value, since they rest on that soft vibration.", "With so narrow a calculated gap, ε∞ and a light band's mass can be far off, and the polarons' values with them.", "The remaining notes are on the crystal's structure and ground state.", "At its size, the gap in r²SCAN+rVV10 is typically 20 to 40% too narrow, by our tests, and can be under half the real one."]}, "run_times": {"this_property": ["r²SCAN+rVV10 finite-difference Γ-point phonons with their ground state, 2 runs (7 atoms): 93 s (128 k-points) and 3.3 min (432 k-points) on 16 vCPUs (AMD EPYC).", "r²SCAN DFPT permittivity and Born charges with their ground state (7 atoms, 128 k-points, further k-points of its own for the field's response): 1.7 min on 16 vCPUs (AMD EPYC).", "r²SCAN+rVV10 single point with band energies, 2 runs (7 atoms, 128 k-points, bands at 105 k-points): 9 to 10 s each on 16 vCPUs (AMD EPYC).", "r²SCAN+rVV10 single point with band energies, 2 runs (7 atoms, 128 k-points, bands at 10 k-points): 12 to 13 s each on 4 vCPUs (AMD EPYC).", "Together these used 1.9 vCPU-hours."]}}